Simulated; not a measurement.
{"formula": "BaCa2O3", "space_group": "P-3m1", "property": "band gap under pressure", "method": {"name": "r²SCAN, from cells of slightly less and more volume with the shape and atoms relaxed, at 0 K", "program": "dft", "known_error": "In our tests of r²SCAN on nine mostly stiff crystals without moments, the gap's dE/d ln V was on average 1.0 eV from the measured one and its dE/dP 7 meV per GPa, though a soft crystal's error per GPa can be many times that."}, "notes": ["The remaining notes are on the crystal's structure and ground state.", "The gap in r²SCAN is typically 20 to 30% too narrow, by our tests."], "structure": {"cell": {"a": 3.546, "c": 8.839}, "sites": [["Ba", "1a", 0, 0, 0], ["Ca", "2d", "1/3", "2/3", 0.3474], ["O", "1b", 0, 0, 0.5], ["O", "2d", "1/3", "2/3", 0.8047]], "relaxed_in": "r²SCAN", "starting_structure": "a calculated one from the Open Quantum Materials Database"}, "values": {"gap_slope_with_pressure_meV_per_GPa": -17.8, "gap_slope_with_log_volume_eV": 1.73, "least_direct_gap_slope_with_log_volume_eV": 2.03, "hydrostatic_bulk_modulus_GPa": 97.6}, "ground_state": {"method": "r²SCAN", "program": "dft", "energy_above_hull_meV_per_atom": 88, "band_gap_eV": 2.9, "magnetic_order": "none"}, "notes_on_the_results": {"notes": ["With 2% less and more volume (steps of 0.02 in ln V), and the shape and atoms relaxed, the pressure changes by +2.04 and −1.87 GPa, which is a bulk modulus of 97.6 GPa. Each 1% of volume changes a by 0.36% and c by 0.28%.", "The r²SCAN gap changes by −36 meV when squeezed and by +33 meV when stretched, so dE/d ln V is 1.73 eV and dE/dP is −17.8 meV per GPa.", "The least direct gap changes by −42 meV when squeezed and by +39 meV when stretched, so its dE/d ln V is 2.03 eV and its dE/dP is −20.8 meV per GPa."]}, "run_times": {"this_property": ["r²SCAN relaxation in a fixed cell, 5 runs (6 atoms, 540 k-points): from 9 s (2 steps) to 12 s (4 steps) on 4 vCPUs (AMD EPYC), summing to 53 s.", "r²SCAN single point with band energies, 3 runs (6 atoms, 144 k-points, bands at 51 k-points): 7 to 8 s each on 4 vCPUs (AMD EPYC), summing to 22 s.", "Together these used 5.0 vCPU-minutes."]}}